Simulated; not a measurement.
{"formula": "FrMnCmSe3", "space_group": "Cmcm", "property": "electric field gradients and quadrupole couplings", "method": {"name": "r²SCAN+rVV10", "program": "dft", "known_error": "In our tests on 74 crystals, none a known magnet or with a U, 83 quadrupole couplings lay typically 10% from the measured ones, but small ones can be far off, and in four salts with nearly degenerate d orbitals Fe's Mössbauer splittings were mostly 1.6 to 3 times too large."}, "notes": ["The gradients are for atoms at rest. Vzz is the tensor's principal value of largest size. A coupling is the size of eQVzz/h, for the isotope's tabulated quadrupole moment Q (Stone, IAEA, INDC(NDS)-0833, 2021). A site's number counts its element's sites in the structure's order.", "Spin–orbit coupling is left out, which can move the gradients at and beside Cm. In our tests it moved some heavy elements' by next to nothing, and Bi's in Bi₂Se₃ by over half.", "We haven't compared a gradient at Fr with measurement, so the known error doesn't cover it.", "The gradients are those of the magnetic state, whose order, uneven filling of the orbitals or slight distortion can give a site a gradient or an asymmetry that the structure's symmetry forbids. Where it makes a site's atoms differ, the largest is given. An NQR line leaves out the hyperfine field of that order, which would split it.", "The remaining notes are on the crystal's structure and ground state.", "Nearly all the compounds of Cm and Fr from which the hull is built are copies of like elements' compounds, so a missing competing phase is likelier than usual.", "Without a U, the gap in r²SCAN+rVV10 of a compound with moments on an open d shell can be several times too narrow.", "r²SCAN+rVV10 can choose the wrong magnetic order, or give one to a crystal that really has none."], "caution": "The crystal's structure or ground state is in some doubt; see the notes after the results.", "structure": {"cell": {"a": 4.242, "b": 16.045, "c": 11.216}, "sites": [["Fr", "4c", 0, 0.2613, 0.25], ["Mn", "4c", 0, 0.5409, 0.25], ["Cm", "4a", 0, 0, 0], ["Se", "4c", 0, 0.9496, 0.25], ["Se", "8f", 0, 0.3812, 0.5581]], "relaxed_in": "r²SCAN+rVV10", "starting_structure": "a guess, made by putting other elements into another crystal's structure, with its cell estimated from like compounds, by learned potentials and a fit to DFT's volumes"}, "values": {"sites": {"Fr": {"Vzz_1e21_V_per_m2": 13.8, "asymmetry": 0.35}, "Mn": {"Vzz_1e21_V_per_m2": -3.56, "asymmetry": 0.28, "Vzz_axis": "along c", "isotope": "55Mn", "quadrupole_coupling_size_MHz": 28.4, "highest_NQR_line_MHz": 8.39}, "Cm": {"Vzz_1e21_V_per_m2": null}, "Se1": {"Vzz_1e21_V_per_m2": 6.04, "asymmetry": 0.36}, "Se2": {"Vzz_1e21_V_per_m2": 6.79, "asymmetry": 0.01}}}, "ground_state": {"method": "r²SCAN+rVV10", "program": "dft", "energy_above_hull_meV_per_atom": 0, "magnetic_order": "antiferromagnetic"}, "notes_on_the_results": {"notes": ["In 10²¹ V/m², Vzz comes out as +14.0 (asymmetry 0.44) at Cm. That isn't given as a value, since the f shell may be partly filled, and this calculation can't be relied on for which of its orbitals are filled.", "By Löwdin's projections, Mn's d orbitals hold 5.39 electrons, and dxy + dx²−y² − (dxz + dyz)/2 − dz² is −0.03, with z along the axis of Vzz. These counts move charge from anions to cations, so they compare only between sites with like neighbours, and to about 0.03 electron. A positive imbalance makes Vzz more positive, but uneven p orbitals, which aren't counted, often outweigh it.", "The remaining notes are on the crystal's structure and ground state.", "In rougher runs, whose k-points may differ, another magnetic order lies only 0.7 meV per Mn or Cm atom above the one that is given, and has a gap in r²SCAN+rVV10 that is about 0.7 eV narrower.", "In its magnetic order, a distortion shifts atoms by up to 0.01 Å, which is averaged out in the structure that is given."]}, "run_times": {"this_property": ["r²SCAN+rVV10 single point with electric field gradients (24 atoms, 72 k-points, spin-polarised): 4.7 min on 16 vCPUs (Intel Xeon).", "r²SCAN+rVV10 single point (24 atoms, 72 k-points, spin-polarised): 5.7 min on 16 vCPUs (Intel Xeon).", "Together these used 2.8 vCPU-hours."]}}